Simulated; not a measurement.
{"property": "binding of a point defect to a dislocation", "host": "InP", "host_structure": "zinc-blende", "dislocation": "perfect screw dislocation", "burgers_vector": "1/2⟨110⟩, 4.18 Å long", "line": "⟨110⟩", "form": "glide set, reconstructed with a double period, which in r²SCAN lies 0.01 eV/Å above the lowest form found", "defect": "Ni in place of In", "series": ["Substitutes for In, and its vacancy, at the perfect screw dislocation (glide set) in InP, by defect", "Ni in place of In at the dislocations of InP, by dislocation"], "definition": "The defect's energy in the perfect crystal less that at its best place found at the core, each over the same cell without it, so that a positive value means attraction. The defect is defined by the atoms added and removed, and may take any shape. The main value has the Fermi level at the middle of each method's own gap, and on each side the charge that HSE06 makes stable there, among those found. The cores' own bands keep their filling.", "cell": "A periodic cell of 576 atoms, 16.7 Å long along the line, has two straight dislocations of opposite sign. Each lies 20 Å from the nearest other, and the cell was strained to cancel its mean stress, except along the line. They were begun undissociated, and the cell is too small for widely split partials. One dislocation takes the defect.", "method": "Plane-wave PAW DFT in our DFT code, at 0 K, with no vibrations or spin–orbit coupling. Every run has a cutoff of 330 eV (the middle of its fade, and below the program's default for many elements) and Gaussian smearing of 0.01 eV. r²SCAN relaxed the structures, at its own lattice. The values in HSE06 and a dielectric-dependent r²SCAN hybrid (10.3% exact exchange, which is 1/ε∞ in r²SCAN) are single points on those. Each supercell's energy follows our DFT code's search for lower electronic states, magnetic ones included. The reference is a perfect supercell of 576 atoms with the same length along the line. Forces are under 0.02 eV/Å, at the k-point (¼, ¼, ¼). Charged cells have Kumagai and Oba's correction, with r²SCAN's static permittivity (a mean of 12.7), and the two cells are aligned by the potential at the atoms farthest from the cores. A charge counts only where our own test finds its carriers bound to the defect, and not spread through the cell or along a core. A carrier that only a hybrid's own relaxation would trap is missed.", "search": "At the core the learned potential PET-OMat made 64 relaxations, from unlike sites and from random leaps. At each charge of the main search another learned potential relaxed 44 starts. DFT relaxed 19 structures: the lowest of those and some sites picked for their strain or bonding, and at other charges its own lowest, and some for their likeness to the crystal's best. The perfect crystal was searched likewise, with 4 in DFT.", "known_errors": "This kind of calculation missed its small check against measurements. In Si, r²SCAN binds neutral O 44% and neutral B 90% more strongly than measured, and neutral Au 53% more weakly, though measurements average over sites. A weaker check of sites, mostly against images of nitride alloys, passed with 9 of 10: in eight cases in GaN, AlN and diamond (four from one experiment) r²SCAN puts the solute on the observed side of the core, as its size alone would, and in GaN it picks the dislocation that gathers more Al, but not the one that gathers more Mg. Binding energies in other hosts, and the charge levels, are unchecked. In 15 repeats, a cell with 1.8 times the atoms changed r²SCAN's binding by 0.025 eV (3%) on average, and by up to 0.08 eV (20%) for a charged dopant in GaAs. In 5, a longer line changed it by 0.016 eV (1%) on average. In 29 random cases, two searches from different seeds, one twice as wide and neither with exchanges of atoms, gave main values within 0.05 eV in 25. For a vacancy and an interstitial in SiC they differed by 0.6 and 0.7 eV (19 and 66%). In 6 cases the energy at some charge differed by over 0.1 eV, so the other charges and the levels are less sure. On 67 bindings in 14 semiconductors, r²SCAN in VASP differed by 0.024 eV (2%) on average, and at most by 0.18 eV (43%), for Cu in InP. That leaves out five in which VASP ended in another spin state, and those in which it gave no value. In 58 tests of r²SCAN, PBEsol and RPBE on small cells, these settings gave forces within 0.5% of those at 600 eV with the default cores.", "charge": {"at_the_core": 0, "in_the_perfect_crystal": -1}, "binding_energy_eV": {"r²SCAN": 0.58, "HSE06": 0.79, "dielectric-dependent r²SCAN hybrid": 0.58}, "agreement": "All find attraction. They span 0.21 eV, or 32% of their mean size.", "by_charge": {"+1": {"r²SCAN at the core": "3 P at 2.21–2.24 Å, 2.0 μB", "r²SCAN in the perfect crystal": "leaves holes in a band"}, "0": {"r²SCAN at the core": "3 P at 2.19 Å, 1.0 μB", "r²SCAN in the perfect crystal": "4 P at 2.29–2.30 Å, 3.0 μB", "binding_eV": {"r²SCAN": 0.69, "HSE06": 1.24}}, "−1": {"r²SCAN at the core": "4 P at 2.33–2.44 Å, 2.0 μB", "r²SCAN in the perfect crystal": "4 P at 2.32 Å, 2.0 μB", "binding_eV": {"r²SCAN": 0.21, "HSE06": 0.27}}, "−2": {"r²SCAN at the core": "4 P at 2.28–2.38 Å, 1.0 μB, but not stable while the clean core is neutral, so the core itself may hold these carriers", "r²SCAN in the perfect crystal": "4 P at 2.26–2.29 Å, 1.0 μB, and metastable, as freeing carriers to a band gains 0.19 eV"}}, "charge_levels": {"about": "Transitions between the charges that count, in eV above the perfect crystal's valence edge, so with no shallow, hydrogen-like ones. HSE06 has only the charges that r²SCAN makes stable, or nearly so, in or near its gap, at the core or in the crystal. The core's are given only within the window in which the clean core stays neutral, as judged by the clean array's bands and by opening a bond to trap two carriers.", "r²SCAN": {"crystal's_gap": 1.03, "in_the_perfect_crystal": {"0/−1": 0.4}, "window": [0.25, 0.93], "at_the_core": {"+1/0": 0.4, "0/−1": 0.89}, "binding_eV_with_the_Fermi_level_at_the_window's_ends": [0.84, 0.21]}, "HSE06": {"crystal's_gap": 1.36, "in_the_perfect_crystal": {"0/−1": 0.23}, "window": [0.55, 1.25], "at_the_core": {"+1/0": 0.63, "0/−1": 1.2}, "binding_eV_with_the_Fermi_level_at_the_window's_ends": [1.0, 0.27]}}, "by_place": {"about": "r²SCAN's binding at each unlike place that it relaxed, with the charge 0 there and in the perfect crystal.", "columns": ["x from the core's middle (Å)", "y", "the clean site's volume (% over the crystal's)", "nearest atoms", "binding (eV)"], "rows": [[-1.6, 1.1, 10.8, "3 P at 2.19 Å, with 1 μB, for 3 in the crystal", 0.69], [-1.5, 1.1, 11.0, "3 P at 2.19–2.20 Å, with 1 μB, for 3 in the crystal", 0.68], [0.2, -2.8, 0.0, "4 P at 2.24–2.36 Å, with 1 μB, for 3 in the crystal", 0.21], [2.6, 0.7, 5.9, "4 P at 2.26–2.36 Å, with 1 μB, for 3 in the crystal", 0.2], [-4.7, 0.9, -0.1, "4 P at 2.25–2.29 Å, with 1 μB, for 3 in the crystal", 0.19], [-4.8, 0.9, -2.7, "4 P at 2.25–2.28 Å, with 1 μB, for 3 in the crystal", 0.15], [10.0, -9.5, 0.1, "4 P at 2.29–2.30 Å", 0.01, "between the dislocations"]]}, "structures_in_r²SCAN": {"about": "Of the main states. Atoms are given in Å from the guest, with z along the line, and at the core y normal to {111}. The crystal's nearest neighbours are 2.56 Å apart. A Löwdin charge depends on its basis, and suits only a comparison of the two places.", "clean_core": {"period_ang": 8.35, "in_8.35_ang_of_line": {"rings_of_3_4_5_or_7_atoms": {"5": 4, "7": 8}, "atoms_without_their_four_usual_neighbours": {"In bonded to 1 In and 3 P": 2, "P bonded to 3 In and 1 P": 2}}, "shortest_and_longest_bonds_ang": {"In–P": [2.52, 2.69], "P–P": [2.26, 2.26], "In–In": [2.95, 2.95]}, "least_and_greatest_bond_angle_deg": [90, 128]}, "at_the_core": {"ang_from_the_core's_middle": 1.9, "clean_site's_Voronoi_volume_percent_over_the_crystal's": 10.8, "clean_site's_neighbours": {"In": 1, "P": 3}, "electron's_potential_energy_at_the_clean_site_over_the_far_atoms'_eV": 0.17, "nearest_atoms": "3 P at 2.19 Å", "ang_off_its_site": 0.91, "host_atoms_that_moved_over_0.3_bonds": 1, "Lowdin_charge_e": 0.57, "moment_added_to_the_cell_muB": 1.0, "guest's_Hirshfeld_moment_muB": 0.68, "atoms": ["Ni 0.00 0.00 0.00", "P -1.75 -1.11 0.70", "P 1.69 -1.17 -0.76", "P 0.41 2.14 -0.26", "In -2.99 -0.24 -1.44", "In -0.84 3.07 1.81", "P 1.97 -1.33 -3.01", "In -0.84 3.17 -2.19", "In 3.97 -0.37 0.42", "In -3.19 -0.26 2.59", "In 1.78 -3.71 -0.26", "In 2.75 3.07 -0.71", "In -1.81 -3.62 1.20", "P -1.94 -1.08 -3.61", "P -3.23 2.30 -1.89", "In 0.30 -0.13 -4.53", "P -3.24 2.29 2.27"]}, "in_the_perfect_crystal": {"nearest_atoms": "4 P at 2.32 Å", "ang_off_its_site": 0.1, "host_atoms_that_moved_over_0.3_bonds": 0, "Lowdin_charge_e": 0.86, "moment_added_to_the_cell_muB": 2.0, "guest's_Hirshfeld_moment_muB": 1.29, "charge_correction_eV": 0.05, "atoms": ["Ni 0.00 0.00 0.00", "P 1.09 -0.78 1.89", "P -0.07 2.31 -0.12", "P 1.00 -0.71 -1.97", "P -2.20 -0.71 -0.12", "In 3.51 0.00 2.01", "In -1.21 3.35 1.92", "In 2.27 3.35 -0.08", "In -0.01 0.00 4.05", "In 1.16 -3.32 2.02", "In -3.57 0.01 1.92", "In 3.45 0.01 -2.13", "In 1.13 -3.27 -2.12", "In -2.41 -3.27 -0.08", "In -3.60 0.02 -2.12", "In -1.22 3.38 -2.13", "In -0.03 0.02 -4.18"]}}, "run_times": ["r²SCAN relaxation of the host alone in the dipole's cell, with a search for lower electronic states, in our DFT code (576 atoms): 54 s on one H200.", "a search of a defect's sites and shapes, with the learned potential PET-OMat, 2 runs (576 atoms): 121 to 217 s each on 16 vCPUs (AMD EPYC).", "r²SCAN relaxation of the defect in the dipole's cell, with a search for lower electronic states, in our DFT code, 19 runs (576 atoms): 97 to 221 s each on one H100.", "relaxations with a learned potential, and not DFT, 8 runs (576 atoms): 3 to 11 s each on one shared H100.", "r²SCAN relaxation of the host after the guest has left, in the dipole's cell, with a search for lower electronic states, in our DFT code, 3 runs (576 atoms): 59 to 68 s each on one H100.", "HSE06 single point of the defect in the dipole's cell, with a search for lower electronic states, in our DFT code, 6 runs (576 atoms): 267 to 561 s each on one H100.", "HSE06 single point of the host alone in the dipole's cell, with a search for lower electronic states, in our DFT code (576 atoms): 109 s on one H200.", "r²SCAN relaxation of carriers that the clean core traps, in the dipole's cell, with a search for lower electronic states, in our DFT code, 3 runs (576 atoms): 59 to 450 s each on one H200.", "r²SCAN relaxation of carriers that the clean core traps, in the dipole's cell, with a search for lower electronic states, in our DFT code (576 atoms): 65 s on one H100.", "HSE06 single point of carriers that the clean core traps, in the dipole's cell, with a search for lower electronic states, in our DFT code, 2 runs (576 atoms): 107 to 114 s each on one H200.", "dielectric-dependent r²SCAN hybrid single point of the defect in the dipole's cell, with a search for lower electronic states, in our DFT code (576 atoms): 353 s on one H100.", "dielectric-dependent r²SCAN hybrid single point of the host alone in the dipole's cell, with a search for lower electronic states, in our DFT code (576 atoms): 151 s on one H100.", "r²SCAN relaxation of the host alone in the perfect supercell, with a search for lower electronic states, in our DFT code (576 atoms): 46 s on one H100.", "r²SCAN relaxation of the defect in the perfect supercell, with a search for lower electronic states, in our DFT code, 4 runs (576 atoms): 111 to 157 s each on one H100.", "HSE06 single point of the defect in the perfect supercell, with a search for lower electronic states, in our DFT code, 3 runs (576 atoms): 194 to 561 s each on one H100.", "HSE06 single point of the host alone in the perfect supercell, with a search for lower electronic states, in our DFT code (576 atoms): 111 s on one H200.", "dielectric-dependent r²SCAN hybrid single point of the defect in the perfect supercell, with a search for lower electronic states, in our DFT code (576 atoms): 367 s on one H100.", "dielectric-dependent r²SCAN hybrid single point of the host alone in the perfect supercell, with a search for lower electronic states, in our DFT code (576 atoms): 148 s on one H200."]}